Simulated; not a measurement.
{"formula": "Ba6Te5Se", "space_group": "C2/m", "property": "electric field gradients and quadrupole couplings", "method": {"name": "r²SCAN+rVV10", "program": "dft", "known_error": "In our tests on 74 crystals, 83 quadrupole couplings of various elements lay typically 10% from the measured ones, and within 25% four times in five, though small ones can be far off."}, "notes": ["The gradients are for atoms at rest. Vzz is the tensor's principal value of largest size. A coupling is the size of eQVzz/h, for the isotope's tabulated quadrupole moment Q (Stone, IAEA, INDC(NDS)-0833, 2021). A site's number counts its element's sites in the structure's order.", "Spin–orbit coupling is left out, which can move the gradients at and beside Te. In our tests it moved some heavy elements' by next to nothing, and Bi's in Bi₂Se₃ by over half.", "The remaining notes are on the crystal's structure and ground state.", "The gap in r²SCAN+rVV10 is typically 20 to 30% too narrow, by our tests.", "With spin–orbit coupling a gap in r²SCAN+rVV10 is usually too narrow, so it needn't be nearer the real one than the gap without."], "caution": "Some of these results are doubtful; see the notes after them.", "structure": {"cell": {"a": 8.513, "b": 14.741, "c": 8.51, "beta": 109.49}, "sites": [["Ba", "4i", 0.2583, 0, 0.745], ["Ba", "8j", 0.2434, 0.3381, 0.7448], ["Te", "2a", 0, 0, 0], ["Te", "4g", 0, 0.3308, 0], ["Te", "4h", 0, 0.1664, 0.5], ["Se", "2d", 0, 0.5, 0.5]], "relaxed_in": "r²SCAN+rVV10", "starting_structure": "a calculated one from the Alexandria database"}, "values": {"sites": {"Ba1": {"Vzz_1e21_V_per_m2": 1.34, "asymmetry": 0.26, "Vzz_axis": "along its bonds to Se and Te", "isotope": "137Ba", "quadrupole_coupling_size_MHz": 7.65, "highest_NQR_line_MHz": 3.87}, "Ba2": {"Vzz_1e21_V_per_m2": 1.27, "asymmetry": 0.17, "Vzz_axis": "along its bonds to Se and Te", "isotope": "137Ba", "quadrupole_coupling_size_MHz": 7.25, "highest_NQR_line_MHz": 3.64}, "Te1": {"Vzz_1e21_V_per_m2": -2.45, "asymmetry": 0.89}, "Te2": {"Vzz_1e21_V_per_m2": -1.49, "asymmetry": 0.12}, "Te3": {"Vzz_1e21_V_per_m2": -1.25, "asymmetry": 0.0}, "Se": {"Vzz_1e21_V_per_m2": 0.158, "asymmetry": 0.02}}}, "ground_state": {"method": "r²SCAN+rVV10", "program": "dft", "energy_above_hull_meV_per_atom": 9, "magnetic_order": "none"}, "notes_on_the_results": {"notes": ["Where the asymmetry is near 1, Vzz's sign and axis say little."]}, "run_times": {"this_property": ["r²SCAN+rVV10 single point with electric field gradients (12 atoms, 100 k-points): 14 s on 16 vCPUs (AMD EPYC)."]}}